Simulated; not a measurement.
{"formula": "CaNb2Al4", "space_group": "I4/mmm", "property": "optical response and colour of a metal", "method": {"name": "r²SCAN", "program": "dft", "known_error": "In our tests on 21 metals, its reflectance near 633 nm missed the measured one by 4 percentage points in the median, but by 19 to 28 in copper, TiN and AuAl₂, and in an earlier test by 38 in VN."}, "notes": ["The spectrum is that of independent particles, without local fields or spin–orbit coupling. The free electrons' damping isn't calculated, but taken as 0.1 eV. The transitions between bands are smeared by 0.1 eV, and their lifetimes, which would smooth peaks and dips, are left out.", "A reflectance is a flat surface's at normal incidence, and the colour is that of its mirror reflection in daylight. They and ε are means over polarisations. The film is free-standing and has that mean ε, and the sunlight is AM1.5G. The sphere is far smaller than the wavelength, and a value for a range is a mean over photon energy. The dip is the lowest clear local minimum from 390 to 750 nm, and its place is only rough.", "The lowest plasmon is taken as the first energy at which ε₁ rises through zero with an ε₂ under 2, or under 5 if that zero is sharp. The strongest peak of energy loss can lie far higher. Over 8 eV ε₁ often grazes zero, so the plasmon can be many eV wide, and another zero could have counted. Its energy hasn't been tested against measurement."], "structure": {"cell": {"a": 7.002, "c": 5.366}, "sites": [["Ca", "2a", 0, 0, 0], ["Nb", "4d", 0, 0.5, 0.25], ["Al", "8h", 0.3037, 0.3037, 0]], "relaxed_in": "r²SCAN", "starting_structure": "a calculated one from the Alexandria database"}, "values": {"unscreened_plasma_energy_of_free_electrons_eV": 4.5, "least_unscreened_plasma_energy_over_polarisations_eV": 4.02, "polarisation_of_plasmon_and_onset": "along c", "lowest_plasmon_eV": 16.18, "interband_onset_eV": null, "reflectance_percent": {"450 nm": 46, "550 nm": 49, "633 nm": 52, "650 nm": 51}, "permittivity_at_633_nm": {"ε1": 2.4, "ε2": 18}, "dip_in_reflectance": {"wavelength_nm": 460, "reflectance_percent": 46}, "interband_ε2": {"0.5 eV": 47, "0.75 eV": 46, "1 eV": 31, "1.25 eV": 18, "1.5 eV": 14, "2 eV": 18, "3 eV": 15, "5 eV": 11}, "colour_CIELAB": {"L*": 76, "a*": 2, "b*": 4, "C*": 4}, "sunlight_absorbed_by_an_opaque_piece_percent": 43, "daylight_through_a_10_nm_film_percent": 28, "width_of_hyperbolic_range_eV": 0.0, "absorption_of_a_small_sphere_in_water_um2_per_um3": {"400 to 700 nm": 15, "700 to 1350 nm": 6.9}, "mean_interband_ε2_from_800_to_2500_nm": 30}, "ground_state": {"method": "r²SCAN", "program": "dft", "energy_above_hull_meV_per_atom": 72, "magnetic_order": "none"}, "notes_on_the_results": {"notes": ["The free electrons' plasma energy is 4.50 eV (4.0 across c and 5.3 along c). The plasmon is given for light polarised along c, where the crystal conducts best. That polarisation's ε₁ first rises through zero at 2.55 eV, but with an ε₂ of 12 that is too damped to count as a plasmon. The lowest zero that is sharp, or has little loss, is the plasmon at 16.18 eV.", "Up to 8 eV, the mean ε₂ of the transitions between bands has local peaks of 18 at 2.0 eV and 13 at 4.6 eV. For light polarised along c, the ε₂ of the transitions between bands is already over 1 at 0.3 eV, the lowest energy that is looked at, so no onset is given. A clear window, in which it stays under 1 just above the plasmon, is looked for only where the plasmon lies under 5 eV.", "At 633 nm, by axis, ε is 7.4 + 18i across c and −7.5 + 16i along c. Depending on the polarisation, it reflects 48% across c and 61% along c, a contrast of 13 points.", "Between 0.5 and 5 eV, a small sphere of it in water absorbs with its most prominent peak at 3.88 eV, where its cross-section for each volume is 41 μm² per μm³ and ε is −3.1 + 8.6i for the polarisation that absorbs most. By 5 eV that cross-section has risen further, to 50. The sphere's plasmon needs ε₁ near −3.5 and a small ε₂.", "From 1.43 eV to 2.55 eV, ε₁ is negative for one polarisation and positive for another, and that is the widest of several such stretches. But to count as hyperbolic it has to be larger in size than ε₂ in both, and no such range is 0.05 eV wide. Within that stretch it comes nearest at 1.69 eV, where ε is 6.4 + 13i across c and −8.3 + 17i along c."]}, "run_times": {"this_property": ["r²SCAN single point with independent-particle optics (7 atoms, 8×8×8 k-mesh, 79 bands, k·p interpolation between the k-points): 52 s on 4 vCPUs (AMD EPYC)."]}}